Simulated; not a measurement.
{"formula": "CaNi3ZnC", "space_group": "P6/mmm", "property": "band gap", "method": {"name": "HSE06, without phonons or spin–orbit coupling", "program": "dft", "known_error": "In our tests HSE06 closed several narrow gaps, of up to 0.3 eV, and an optical one of 0.75 eV. A zero can also be false where the real crystal has a lower symmetry."}, "values": {"band_gap_eV": 0.0}, "structure": {"cell": {"a": 5.144, "c": 6.586}, "sites": [["Ca", "1a", 0, 0, 0], ["Ca", "1b", 0, 0, 0.5], ["Ni", "6i", 0.5, 0, 0.3109], ["Zn", "2c", "1/3", "2/3", 0], ["C", "2d", "1/3", "2/3", 0.5]], "relaxed_in": "r²SCAN", "starting_structure": "a calculated one, made by putting other elements into a structure from the Materials Project or the Crystallography Open Database and relaxing it with the learned potential PET-OMat"}, "ground_state": {"method": "r²SCAN", "program": "dft", "energy_above_hull_meV_per_atom": 0, "band_gap_eV": 0.0, "magnetic_order": "none"}, "notes_on_the_results": {"notes": ["The valence and conduction bands overlap, by at least 0.66 eV."]}, "run_times": {"this_property": ["HSE06 single point with band energies (12 atoms, 108 k-points, bands at 6 k-points): 31 s on 16 vCPUs (AMD EPYC)."]}}